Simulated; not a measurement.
{"formula": "CeScS3", "space_group": "Pnma", "property": "Bader charges", "method": {"name": "r²SCAN, with Bader's analysis of the density", "program": "our DFT code", "known_error": "In our tests on over 100 crystals, our DFT code's and VASP's mean charges of an element differed by 0.01 e in the median, and by about 0.3 e at most, in perchlorates, where our DFT code's match a calculation with all the electrons."}, "notes": ["A Bader charge is not an oxidation state: in a salt it's usually smaller, and in an alloy it also counts how the atoms share the space.", "Our own script averages the atoms' charges, and gives any maximum of the density on a bond between two like atoms of a non-metal or metalloid to those atoms.", "The remaining notes are on the crystal's structure and ground state.", "r²SCAN leaves the 4f electron of trivalent Ce at the Fermi level, which can make an insulator a metal. A partly filled 4f shell has several states in r²SCAN, and a calculation can end in one that is up to 0.1 eV per atom above the lowest.", "r²SCAN can choose the wrong magnetic order, or give one to a crystal that really has none."], "caution": "The crystal's structure or ground state is in some doubt; see the notes after the results.", "structure": {"cell": {"a": 7.184, "b": 9.58, "c": 6.533}, "sites": [["Ce", "4c", 0.0964, 0.25, 0.4659], ["Sc", "4a", 0, 0, 0], ["S", "4c", 0.4636, 0.25, 0.6245], ["S", "8d", 0.188, 0.5605, 0.6796]], "relaxed_in": "r²SCAN", "starting_structure": "a calculated one from the Materials Project"}, "values": {"mean_charges_e": {"Ce": 1.93, "Sc": 1.87, "S": -1.27}, "mean_basin_volumes_Å3": {"Ce": 20.0, "Sc": 9.9, "S": 27.5}}, "ground_state": {"method": "r²SCAN", "program": "our DFT code", "energy_above_hull_meV_per_atom": 0, "magnetic_order": "antiferromagnetic", "kind_of_order_is_decided_in_this_method": false}, "notes_on_the_results": {"notes": ["The remaining notes are on the crystal's structure and ground state.", "The magnetic order is undecided, since the lowest states are too close to rank with confidence.", "The gap depends on the order: in r²SCAN and on the same k-points, another state, with a net moment of 0.5 μB per formula unit, has a gap that is 0.12 eV narrower.", "Beside the open 4f shell of trivalent Ce, the gap in r²SCAN usually opens at the 4f levels, and one of this size was typically a third of HSE06's in our tests."]}, "run_times": {"this_property": ["Our DFT code, r²SCAN single point with Bader charges (20 atoms, 96 k-points, spin-polarised): 2.3 min on 16 vCPUs (AMD EPYC)."]}}